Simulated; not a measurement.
{"formula": "Li4FeSi2O7", "space_group": "Cc", "property": "electric field gradients and quadrupole couplings", "method": {"name": "r²SCAN+U (U = 2.5 eV on Fe)", "program": "dft", "known_error": "In our tests on 74 crystals, none a known magnet or with a U, 83 quadrupole couplings lay typically 10% from the measured ones, but small ones can be far off, and in four salts with nearly degenerate d orbitals Fe's Mössbauer splittings were mostly 1.6 to 3 times too large."}, "notes": ["The gradients are for atoms at rest. Vzz is the tensor's principal value of largest size. A coupling is the size of eQVzz/h, for the isotope's tabulated quadrupole moment Q (Stone, IAEA, INDC(NDS)-0833, 2021). A site's number counts its element's sites in the structure's order.", "The gradients are those of the magnetic state, whose order, uneven filling of the orbitals or slight distortion can give a site a gradient or an asymmetry that the structure's symmetry forbids. Where it makes a site's atoms differ, the largest is given. An NQR line leaves out the hyperfine field of that order, which would split it.", "The remaining notes are on the crystal's structure and ground state.", "In our tests on oxides, the gap in r²SCAN with a U missed measured ones by 0.5 eV on average, and was about as often too wide as too narrow.", "r²SCAN+U can choose the wrong magnetic order, or give one to a crystal that really has none."], "caution": "The crystal's structure or ground state is in some doubt; see the notes after the results.", "structure": {"cell": {"a": 13.196, "b": 5.407, "c": 7.989, "beta": 94.69}, "sites": [["Li", "4a", 0, 0.1476, 0], ["Li", "4a", 0.0697, 0.3224, 0.3537], ["Li", "4a", 0.1993, 0.3397, 0.0701], ["Li", "4a", 0.2735, 0.187, 0.4229], ["Fe", "4a", 0.4265, 0.1624, 0.1488], ["Si", "4a", 0.1407, 0.172, 0.7089], ["Si", "4a", 0.351, 0.3324, 0.7753], ["O", "4a", 0.0534, 0.3163, 0.8069], ["O", "4a", 0.1128, 0.1141, 0.1757], ["O", "4a", 0.1668, 0.3173, 0.5422], ["O", "4a", 0.2492, 0.1859, 0.8425], ["O", "4a", 0.3207, 0.3806, 0.2376], ["O", "4a", 0.3867, 0.1916, 0.6093], ["O", "4a", 0.4412, 0.3149, 0.9252]], "relaxed_in": "r²SCAN+U (U = 2.5 eV on Fe)", "starting_structure": "a calculated one from the Materials Project"}, "values": {"sites": {"Li1": {"Vzz_1e21_V_per_m2": 0.101, "asymmetry": 0.13, "Vzz_axis": "at 66° to its shortest bond (to O)", "isotope": "7Li", "quadrupole_coupling_size_MHz": 0.098, "highest_NQR_line_MHz": 0.049}, "Li2": {"Vzz_1e21_V_per_m2": -0.105, "asymmetry": 0.4, "Vzz_axis": "at 50° to its shortest bond (to O)", "isotope": "7Li", "quadrupole_coupling_size_MHz": 0.101, "highest_NQR_line_MHz": 0.052}, "Li3": {"Vzz_1e21_V_per_m2": -0.193, "asymmetry": 0.42, "Vzz_axis": "at 29° to its shortest bond (to O)", "isotope": "7Li", "quadrupole_coupling_size_MHz": 0.187, "highest_NQR_line_MHz": 0.096}, "Li4": {"Vzz_1e21_V_per_m2": -0.133, "asymmetry": 0.6, "Vzz_axis": "at 26° to its shortest bond (to O)", "isotope": "7Li", "quadrupole_coupling_size_MHz": 0.128, "highest_NQR_line_MHz": 0.068}, "Fe": {"Vzz_1e21_V_per_m2": 16.7, "asymmetry": 0.79}, "Si1": {"Vzz_1e21_V_per_m2": 4.08, "asymmetry": 0.46}, "Si2": {"Vzz_1e21_V_per_m2": 2.5, "asymmetry": 0.18}, "O1": {"Vzz_1e21_V_per_m2": 4.42, "asymmetry": 0.79, "isotope": "17O", "quadrupole_coupling_size_MHz": 2.74, "highest_NQR_line_MHz": 0.75}, "O2": {"Vzz_1e21_V_per_m2": 4.44, "asymmetry": 0.31, "isotope": "17O", "quadrupole_coupling_size_MHz": 2.75, "highest_NQR_line_MHz": 0.811}, "O3": {"Vzz_1e21_V_per_m2": 4.47, "asymmetry": 0.08, "isotope": "17O", "quadrupole_coupling_size_MHz": 2.77, "highest_NQR_line_MHz": 0.829}, "O4": {"Vzz_1e21_V_per_m2": 6.39, "asymmetry": 0.63, "isotope": "17O", "quadrupole_coupling_size_MHz": 3.95, "highest_NQR_line_MHz": 1.11}, "O5": {"Vzz_1e21_V_per_m2": 4.79, "asymmetry": 0.61, "isotope": "17O", "quadrupole_coupling_size_MHz": 2.97, "highest_NQR_line_MHz": 0.838}, "O6": {"Vzz_1e21_V_per_m2": 4.63, "asymmetry": 0.63, "isotope": "17O", "quadrupole_coupling_size_MHz": 2.87, "highest_NQR_line_MHz": 0.806}, "O7": {"Vzz_1e21_V_per_m2": 4.82, "asymmetry": 0.42, "isotope": "17O", "quadrupole_coupling_size_MHz": 2.98, "highest_NQR_line_MHz": 0.866}}}, "ground_state": {"method": "r²SCAN+U", "program": "dft", "energy_above_hull_meV_per_atom": 13, "magnetic_order": "ferromagnetic", "kind_of_order_is_decided_in_this_method": false}, "notes_on_the_results": {"notes": ["The remaining notes are on the crystal's structure and ground state.", "The magnetic order is undecided, since the lowest states are too close to rank with confidence.", "The electrons with a U may settle in several states, and this is the lowest that a search found in this cell."]}, "run_times": {"this_property": ["r²SCAN+U single point with electric field gradients (28 atoms, 192 k-points, spin-polarised): 1.8 min on 16 vCPUs (Intel Xeon)."]}}